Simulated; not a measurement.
{"subject": "Diffusion of Cl along the Σ9 (114)[1-10] symmetric tilt boundary of W (bcc)", "series": ["Solutes and the host's own atoms diffusing along the Σ9 (114)[1-10] symmetric tilt boundary of W (bcc), in which the moving element changes", "Diffusion of Cl along grain boundaries of W (bcc), in which the boundary changes", "Diffusion of Cl along the Σ9 (114)[1-10] symmetric tilt boundary of metals, in which the host changes"], "method": "Plane-wave PAW r²SCAN, at a cutoff of 360 eV, with no spin–orbit coupling, zero-point energy, tunnelling or entropy. The periodic cell has 136 sites and one defect, 9.0 Å from its images. Its size is fixed, as are the atoms at its second boundary, 13.0 Å away. The perfect crystal's cell has 128 sites, and meshes that are about as dense. A learned potential proposed the defect's forms and the hops between them, some of several atoms at once, within about 4.5 Å of the boundary. An optimiser of ours then relaxed on r²SCAN's forces the forms that might be lowest, and the forms and saddles of the lowest routes, aiming at 0.03 eV/Å, on 4 k-points and with a Gaussian smearing of 0.25 eV. Those runs had no spin. It passed by those of the host's hops that the potential, corrected by the case's DFT results, put about 0.3 eV or more under their route's top. Hops in which atoms pass from site to site in a ring round the cell were left out. Each relaxed hop was traced from end to end, in steps that move no atom by more than about 1 Å, so a short one may have no points but its ends and its top. No frequencies were calculated. Each energy is a single point on 24 k-points, with a search for lower electronic states, extrapolated from a smearing of 0.15 eV. There the program solves a few k-points and interpolates to the rest, and the search's trials take a coarser mesh. The other methods are such single points on r²SCAN's deciding structures, on 24 k-points, scaled to their own volume of W: PBEsol (390 eV, lengths × 0.9952) and RPBE (390 eV, lengths × 1.0091). Lengths, charges and moments are r²SCAN's. A route is a chain of hops that carries Cl on without end, at least partly along the named direction, and its migration barrier is its highest point over that defect's lowest form. A guest and its vacancy or extra atom travel together, within about half the cell's width, so routes on which they part are left out. Each activation energy counts from the lowest state in its own cell, so where the boundary binds the mover it can have a higher one than the crystal and still carry more. An activation energy adds the cost of forming that defect from the lowest state of Cl in the same cell, with the host's atoms taken from or given to the perfect crystal.", "known_errors": "In random cases without a gap, a second search, twice as hard and on another potential, changed the easiest direction's value by 0.03 eV on average (2% of the mean value), and by over 0.1 eV in 4 of 32, and the other direction's by 0.02 eV on average (1% of the mean value), and by over 0.1 eV in 3 of 32. In tests, mostly of metals' grain boundaries, a new search in a cell of about twice the area changed the easiest direction's value by 0.15 eV on average (8% of the mean value), and by over 0.1 eV in 7 of 12, and the other direction's by 0.13 eV on average (6% of the mean value), and by over 0.1 eV in 3 of 11. One ordered boundary or interface at 0 K isn't a real one, which is more disordered and has many routes.", "lab_check": "This sort missed its lab check, of activation energies in metals. Differences between guests in one metal were off by 0.41 eV, or 148% of their measured size. Differences between metals' self-diffusion were off by 0.50 eV, or 54% of their measured size. Most guests' measurements are of the triple product, which includes segregation, and were compared with the route's top over the guest in the perfect crystal. The median of three of our higher-energy boundaries stood for a polycrystal. Each was taken in its easiest direction, though a real polycrystal needs the harder ones too.", "clean_boundary": {"method": "r²SCAN", "crystal": "bcc", "sigma": 9, "disorientation_deg": 38.94, "energy_J_m2": 2.654, "excess_volume_A": 0.35, "work_of_separation_J_m2": 5.47, "roomiest_hole_radius_A": 2.22, "roomiest_hole_radius_in_the_bulk_A": 1.77, "repeat_in_coincidence_cells": 1, "found_by": "A search of 4,197 trials on interatomic potentials, ranked by the learned PET-MAD, varied the grains' slide, the boundary's number of atoms and its repeat, at the crystal's composition. r²SCAN relaxed the lowest candidates, and this is the lowest of those that ended soundly, or the simplest that ties with it."}, "in_the_perfect_crystal": [{"defect": "Cl on a site", "searched": {"PET-MAD": {"starts": 5, "forms": 1}, "r²SCAN": {"forms": 1}}, "forms": [{"form": "A", "Cl": {"neighbours_A": {"W": [2.47, 2.47, 2.47, 2.47, 2.69]}, "next_atom_beyond_those_A": 3.11, "Voronoi_volume_A3": 15.8, "from_the_nearest_W_site_A": 0.56, "Bader_charge_e": -0.8}, "over_the_lowest_form_eV": {"r²SCAN": 0.0}}], "lowest_form_over_the_lowest_state_of_Cl_here_eV": {"r²SCAN": 0.0, "PBEsol": 0.0, "RPBE": 0.0}}, {"defect": "Cl in place of W, with one W vacancy", "searched": {"PET-MAD": {"starts": 27, "forms": 11, "paths": 104}, "r²SCAN": {"forms": 2, "paths": 1}}, "forms": [{"form": "A", "Cl": {"neighbours_A": {"W": [2.64, 2.64, 2.64, 2.64, 2.64, 2.65]}, "next_atom_beyond_those_A": 3.46, "Voronoi_volume_A3": 19.5, "from_the_nearest_W_site_A": 1.37, "Bader_charge_e": -0.74}, "emptiest_W_site_before_it_was_emptied": {"neighbours_A": {"W": [2.74, 2.74, 2.74, 2.74, 2.74, 2.74, 2.74, 2.74, 3.17, 3.17, 3.17, 3.17, 3.17, 3.17]}, "next_atom_beyond_those_A": 4.48, "Voronoi_volume_A3": 15.9}, "nearest_atom_to_that_site_now_A": 1.37, "Cl_to_that_A": 1.37, "over_the_lowest_form_eV": {"r²SCAN": 0.0}}, {"form": "B", "Cl": {"neighbours_A": {"W": [2.43, 2.43, 2.48, 2.49, 2.62]}, "next_atom_beyond_those_A": 3.14, "Voronoi_volume_A3": 15.8, "from_the_nearest_W_site_A": 0.64, "Bader_charge_e": -0.81}, "emptiest_W_site_before_it_was_emptied": {"neighbours_A": {"W": [2.74, 2.74, 2.74, 2.74, 2.74, 2.74, 2.74, 2.74, 3.17, 3.17, 3.17, 3.17, 3.17, 3.17]}, "next_atom_beyond_those_A": 4.48, "Voronoi_volume_A3": 15.9}, "nearest_atom_to_that_site_now_A": 2.72, "Cl_to_that_A": 4.02, "over_the_lowest_form_eV": {"r²SCAN": 1.67}}], "lowest_form_over_the_lowest_state_of_Cl_here_eV": {"r²SCAN": 1.75, "PBEsol": 1.97, "RPBE": 1.64}, "main_hops": [{"hop": 1, "between_forms": ["A", "B"], "atoms_that_move_A": [["W", 2.74], ["Cl", 1.1]], "Cl_at_the_top": {"neighbours_A": {"W": [2.45, 2.48, 2.49, 2.52]}, "next_atom_beyond_those_A": 2.85, "Voronoi_volume_A3": 16.8, "Bader_charge_e": -0.78}, "top_over_its_two_ends_eV": {"r²SCAN": [2.94, 1.27]}, "top_over_the_lowest_form_eV": {"r²SCAN": 2.94}}], "lowest_route_in_any_direction": {"hops_in_a_repeat": 4, "repeat_A": 3.17, "highest_hop": 1, "migration_barrier_eV": {"r²SCAN": 2.94, "PBEsol": 2.6, "RPBE": 2.6}}}, {"defect": "Cl as an interstitial, or on a site beside an interstitial W atom", "searched": {"PET-MAD": {"starts": 34, "forms": 1, "paths": 37}, "r²SCAN": {"forms": 1, "paths": 1}}, "forms": [{"form": "A", "Cl": {"neighbours_A": {"W": [2.15, 2.15, 2.15, 2.16]}, "next_atom_beyond_those_A": 2.84, "Voronoi_volume_A3": 12.2, "from_the_nearest_W_site_A": 1.74, "Bader_charge_e": -1.09}, "over_the_lowest_form_eV": {"r²SCAN": 0.0}}], "lowest_form_over_the_lowest_state_of_Cl_here_eV": {"r²SCAN": 3.86, "PBEsol": 3.94, "RPBE": 3.78}, "main_hops": [{"hop": 1, "between_forms": ["A", "A"], "atoms_that_move_A": [["Cl", 1.12]], "Cl_at_the_top": {"neighbours_A": {"W": [2.13, 2.13, 2.15, 2.39, 2.41]}, "next_atom_beyond_those_A": 2.93, "Voronoi_volume_A3": 12.5, "Bader_charge_e": -1.08}, "top_over_its_two_ends_eV": {"r²SCAN": [0.11, 0.11]}, "top_over_the_lowest_form_eV": {"r²SCAN": 0.11}}], "lowest_route_in_any_direction": {"hops_in_a_repeat": 4, "repeat_A": 3.17, "highest_hop": 1, "migration_barrier_eV": {"r²SCAN": 0.11, "PBEsol": 0.08, "RPBE": 0.09}}}], "at_the_boundary": [{"defect": "Cl on a site", "searched": {"PET-MAD": {"starts": 28, "forms": 11}, "r²SCAN": {"forms": 1}}, "forms": [{"form": "A", "Cl": {"height_A": 1.44, "neighbours_A": {"W": [2.46, 2.46, 2.53, 2.64, 2.65]}, "next_atom_beyond_those_A": 2.98, "Voronoi_volume_A3": 18.1, "from_the_nearest_W_site_A": 1.04, "Bader_charge_e": -0.78}, "over_the_lowest_form_eV": {"r²SCAN": 0.0}}], "lowest_form_over_the_lowest_state_of_Cl_here_eV": {"r²SCAN": 0.66, "PBEsol": 0.76, "RPBE": 0.56}}, {"defect": "Cl in place of W, with one W vacancy", "searched": {"PET-MAD": {"starts": 282, "forms": 291, "paths": 1555}, "r²SCAN": {"forms": 38, "paths": 22, "further_tops_looked_at": 70}}, "forms": [{"form": "A", "Cl": {"height_A": 1.48, "neighbours_A": {"W": [2.37, 2.46, 2.47, 2.48, 2.68]}, "next_atom_beyond_those_A": 3.24, "Voronoi_volume_A3": 18.1, "from_the_nearest_W_site_A": 1.12, "Bader_charge_e": -0.82}, "emptiest_W_site_before_it_was_emptied": {"height_A": 2.02, "neighbours_A": {"W": [2.59, 2.67, 2.68, 2.72, 2.72, 2.79, 3.11, 3.11, 3.15, 3.2, 3.2, 3.31, 3.31]}, "next_atom_beyond_those_A": 4.14, "Voronoi_volume_A3": 17.3}, "nearest_atom_to_that_site_now_A": 1.52, "Cl_to_that_A": 4.85, "host_atoms_well_off_their_sites": 1, "over_the_lowest_form_eV": {"r²SCAN": 0.0}}, {"form": "B", "Cl": {"height_A": 1.62, "neighbours_A": {"W": [2.37, 2.46, 2.47, 2.48, 2.7]}, "next_atom_beyond_those_A": 3.22, "Voronoi_volume_A3": 18.2, "from_the_nearest_W_site_A": 1.09, "Bader_charge_e": -0.82}, "emptiest_W_site_before_it_was_emptied": {"height_A": 1.45, "neighbours_A": {"W": [2.68, 2.68, 2.69, 2.69, 2.7, 2.7, 2.76, 2.84, 3.11, 3.18, 3.18, 3.28, 3.28]}, "next_atom_beyond_those_A": 4.38, "Voronoi_volume_A3": 16.1}, "nearest_atom_to_that_site_now_A": 1.49, "Cl_to_that_A": 2.54, "host_atoms_well_off_their_sites": 1, "over_the_lowest_form_eV": {"r²SCAN": 0.05}}, {"form": "C", "Cl": {"height_A": 0.74, "neighbours_A": {"W": [2.36, 2.4, 2.41, 2.44]}, "next_atom_beyond_those_A": 3.25, "Voronoi_volume_A3": 18.9, "from_the_nearest_W_site_A": 1.27, "Bader_charge_e": -0.81}, "emptiest_W_site_before_it_was_emptied": {"height_A": 0.05, "neighbours_A": {"W": [2.59, 2.63, 2.68, 2.69, 2.69, 2.69, 2.69, 2.98, 3.01, 3.08, 3.08]}, "next_atom_beyond_those_A": 4.28, "Voronoi_volume_A3": 15.6}, "nearest_atom_to_that_site_now_A": 1.97, "Cl_to_that_A": 1.97, "over_the_lowest_form_eV": {"r²SCAN": 0.15}}, {"form": "D", "Cl": {"height_A": 0.0, "neighbours_A": {"W": [2.47, 2.47, 2.56, 2.65, 2.75, 3.01]}, "next_atom_beyond_those_A": 3.29, "Voronoi_volume_A3": 18.9, "from_the_nearest_W_site_A": 1.56, "Bader_charge_e": -0.81}, "emptiest_W_site_before_it_was_emptied": {"height_A": 1.45, "neighbours_A": {"W": [2.68, 2.68, 2.69, 2.69, 2.7, 2.7, 2.76, 2.84, 3.11, 3.18, 3.18, 3.28, 3.28]}, "next_atom_beyond_those_A": 4.38, "Voronoi_volume_A3": 16.1}, "nearest_atom_to_that_site_now_A": 1.73, "Cl_to_that_A": 1.73, "over_the_lowest_form_eV": {"r²SCAN": 0.86}}, {"form": "E", "Cl": {"height_A": 1.21, "neighbours_A": {"W": [2.37, 2.44, 2.53, 2.61, 2.65, 2.83]}, "next_atom_beyond_those_A": 3.01, "Voronoi_volume_A3": 16.3, "from_the_nearest_W_site_A": 0.44, "Bader_charge_e": -0.87}, "emptiest_W_site_before_it_was_emptied": {"height_A": 1.45, "neighbours_A": {"W": [2.68, 2.68, 2.69, 2.69, 2.7, 2.7, 2.76, 2.84, 3.11, 3.18, 3.18, 3.28, 3.28]}, "next_atom_beyond_those_A": 4.38, "Voronoi_volume_A3": 16.1}, "nearest_atom_to_that_site_now_A": 1.52, "Cl_to_that_A": 4.91, "host_atoms_well_off_their_sites": 1, "over_the_lowest_form_eV": {"r²SCAN": 0.91}}], "lowest_form_over_the_lowest_state_of_Cl_here_eV": {"r²SCAN": 1.83, "PBEsol": 1.91, "RPBE": 1.67}, "main_hops": [{"hop": 1, "between_forms": ["D", "C"], "atoms_that_move_A": [["W", 2.4], ["Cl", 1.25]], "Cl_at_the_top": {"height_A": 0.74, "neighbours_A": {"W": [2.34, 2.37, 2.41, 2.43, 2.51]}, "next_atom_beyond_those_A": 3.38, "Voronoi_volume_A3": 16.4, "Bader_charge_e": -0.9}, "top_over_its_two_ends_eV": {"r²SCAN": [1.3, 2.02]}, "top_over_the_lowest_form_eV": {"r²SCAN": 2.17}}, {"hop": 2, "between_forms": ["one that isn't listed", "one that isn't listed"], "atoms_that_move_A": [["W", 2.54], ["Cl", 1.15]], "Cl_at_the_top": {"height_A": 1.37, "neighbours_A": {"W": [2.5, 2.52, 2.53, 2.55]}, "next_atom_beyond_those_A": 2.97, "Voronoi_volume_A3": 19.3, "Bader_charge_e": -0.76}, "top_over_the_lowest_form_eV": {"r²SCAN": 2.37}}, {"hop": 3, "between_forms": ["B", "E"], "atoms_that_move_A": [["Cl", 2.42], ["W", 2.33]], "Cl_at_the_top": {"height_A": 1.3, "neighbours_A": {"W": [2.3, 2.32, 2.32, 2.53]}, "next_atom_beyond_those_A": 2.98, "Voronoi_volume_A3": 17.4, "Bader_charge_e": -0.87}, "top_over_its_two_ends_eV": {"r²SCAN": [2.34, 1.47]}, "top_over_the_lowest_form_eV": {"r²SCAN": 2.38}}], "lowest_route_along_[1-10]": {"hops_in_a_repeat": 16, "repeat_A": {"[1-10]": 4.48, "[22-1]": 0.0}, "highest_hop": 1, "migration_barrier_eV": {"r²SCAN": 2.17, "PBEsol": 1.92, "RPBE": 1.99}}, "lowest_route_along_[22-1]": {"hops_in_a_repeat": 24, "repeat_A": {"[1-10]": 2.24, "[22-1]": 4.75}, "highest_hop": 3, "migration_barrier_eV": {"r²SCAN": 2.38, "PBEsol": 2.3, "RPBE": 2.2}}}, {"defect": "Cl as an interstitial, or on a site beside an interstitial W atom", "searched": {"PET-MAD": {"starts": 199, "forms": 90, "paths": 1656}, "r²SCAN": {"forms": 11, "paths": 9, "further_tops_looked_at": 93}}, "forms": [{"form": "A", "Cl": {"height_A": 0.06, "neighbours_A": {"W": [2.34, 2.44, 2.44, 2.51, 2.52, 2.53, 2.86]}, "next_atom_beyond_those_A": 3.39, "Voronoi_volume_A3": 14.9, "from_the_nearest_W_site_A": 1.54, "Bader_charge_e": -0.94}, "host_atoms_well_off_their_sites": 1, "over_the_lowest_form_eV": {"r²SCAN": 0.0}}, {"form": "B", "Cl": {"height_A": 0.07, "neighbours_A": {"W": [2.34, 2.43, 2.45, 2.5, 2.51, 2.55, 2.86]}, "next_atom_beyond_those_A": 3.39, "Voronoi_volume_A3": 14.9, "from_the_nearest_W_site_A": 1.54, "Bader_charge_e": -0.94}, "host_atoms_well_off_their_sites": 1, "over_the_lowest_form_eV": {"r²SCAN": 0.02}}, {"form": "C", "Cl": {"height_A": 0.97, "neighbours_A": {"W": [2.23, 2.28, 2.3, 2.34, 2.5]}, "next_atom_beyond_those_A": 3.18, "Voronoi_volume_A3": 14.6, "from_the_nearest_W_site_A": 1.67, "Bader_charge_e": -0.96}, "over_the_lowest_form_eV": {"r²SCAN": 1.08}}, {"form": "D", "Cl": {"height_A": 0.95, "neighbours_A": {"W": [2.23, 2.27, 2.31, 2.33, 2.5]}, "next_atom_beyond_those_A": 3.17, "Voronoi_volume_A3": 14.6, "from_the_nearest_W_site_A": 1.67, "Bader_charge_e": -0.96}, "over_the_lowest_form_eV": {"r²SCAN": 1.12}}, {"form": "E", "Cl": {"height_A": 1.21, "neighbours_A": {"W": [2.35, 2.37, 2.41, 2.64, 2.65, 2.66, 2.67]}, "next_atom_beyond_those_A": 3.01, "Voronoi_volume_A3": 14.4, "from_the_nearest_W_site_A": 1.27, "Bader_charge_e": -0.97}, "host_atoms_well_off_their_sites": 1, "over_the_lowest_form_eV": {"r²SCAN": 1.45}}, {"form": "F", "Cl": {"height_A": 0.85, "neighbours_A": {"W": [2.35, 2.39, 2.4, 2.41, 2.44, 2.76]}, "next_atom_beyond_those_A": 3.58, "Voronoi_volume_A3": 16.3, "from_the_nearest_W_site_A": 1.42, "Bader_charge_e": -0.89}, "host_atoms_well_off_their_sites": 2, "over_the_lowest_form_eV": {"r²SCAN": 3.71}}], "lowest_form_over_the_lowest_state_of_Cl_here_eV": {"r²SCAN": 0.0, "PBEsol": 0.0, "RPBE": 0.0}, "main_hops": [{"hop": 1, "between_forms": ["C", "C"], "atoms_that_move_A": [["Cl", 1.69]], "Cl_at_the_top": {"height_A": 1.37, "neighbours_A": {"W": [2.26, 2.28, 2.44, 2.45, 2.46, 2.69]}, "next_atom_beyond_those_A": 3.07, "Voronoi_volume_A3": 14.0, "Bader_charge_e": -1.0}, "top_over_its_two_ends_eV": {"r²SCAN": [0.55, 0.55]}, "top_over_the_lowest_form_eV": {"r²SCAN": 1.63}}, {"hop": 2, "between_forms": ["E", "F"], "atoms_that_move_A": [["Cl", 2.42], ["W", 1.46], ["W", 1.22]], "Cl_at_the_top": {"height_A": 1.04, "neighbours_A": {"W": [2.36, 2.36, 2.4, 2.51, 2.71, 2.86]}, "next_atom_beyond_those_A": 3.24, "Voronoi_volume_A3": 16.1, "Bader_charge_e": -0.86}, "top_over_its_two_ends_eV": {"r²SCAN": [2.46, 0.2]}, "top_over_the_lowest_form_eV": {"r²SCAN": 3.91}}, {"hop": 3, "between_forms": ["D", "F"], "atoms_that_move_A": [["W", 2.69], ["W", 1.33]], "W_at_the_top": {"height_A": 0.32, "neighbours_A": {"Cl": [2.33], "W": [2.45, 2.55, 2.58, 2.62]}, "next_atom_beyond_those_A": 2.92, "Voronoi_volume_A3": 16.6, "Bader_charge_e": 0.02}, "top_over_its_two_ends_eV": {"r²SCAN": [3.04, 0.45]}, "top_over_the_lowest_form_eV": {"r²SCAN": 4.16}}], "lowest_route_along_[1-10]": {"hops_in_a_repeat": 4, "repeat_A": {"[1-10]": 4.48, "[22-1]": 0.0}, "highest_hop": 1, "migration_barrier_eV": {"r²SCAN": 1.63, "PBEsol": 1.52, "RPBE": 1.53}}, "lowest_route_along_[22-1]": {"hops_in_a_repeat": 5, "repeat_A": {"[1-10]": 2.24, "[22-1]": 4.75}, "highest_hop": 3, "migration_barrier_eV": {"r²SCAN": 4.16, "PBEsol": 3.98, "RPBE": 3.81}}}], "result": {"in the perfect crystal": {"carried_in_r²SCAN_by": "Cl as an interstitial, or on a site beside an interstitial W atom", "activation_energy_eV": {"r²SCAN": 3.98, "PBEsol": 4.02, "RPBE": 3.87}}, "along [1-10]": {"carried_in_r²SCAN_by": "Cl as an interstitial, or on a site beside an interstitial W atom", "activation_energy_eV": {"r²SCAN": 1.63, "PBEsol": 1.52, "RPBE": 1.53}}, "along [22-1]": {"carried_in_r²SCAN_by": "Cl as an interstitial, or on a site beside an interstitial W atom", "activation_energy_eV": {"r²SCAN": 4.16, "PBEsol": 3.98, "RPBE": 3.81}}, "segregation_energy_eV_negative_if_bound": {"r²SCAN": -3.21, "PBEsol": -2.85, "RPBE": -2.73}, "easiest_top_over_the_lowest_state_in_the_perfect_crystal_eV": {"r²SCAN": -1.58, "PBEsol": -1.33, "RPBE": -1.2}, "easiest_direction_less_the_perfect_crystal_eV": {"r²SCAN": -2.35, "PBEsol": -2.5, "RPBE": -2.34}, "agreement": "The methods agree on the sign. In r²SCAN, PBEsol and RPBE the activation energy is lower along the boundary. They span 0.16 eV, or 6% of the largest.", "with_the_segregation_energy_counted": {"about": "That difference plus the segregation energy is the change in the activation energy of the flux of Cl, while it's dilute and in equilibrium with the perfect crystal. A strongly bound one soon fills its sites, and then gains less.", "easiest_direction_less_the_perfect_crystal_eV": {"r²SCAN": -5.56, "PBEsol": -5.35, "RPBE": -5.07}, "agreement": "The methods agree on the sign. In r²SCAN, PBEsol and RPBE that flux has a lower activation energy along the boundary. They span 0.49 eV, or 9% of the largest."}, "log10_rates": {"about": "The common logarithm of (kT/h) exp(−E/kT), per second, with that activation energy as E. The prefactor is assumed, and entropies and correlation are left out, so it may be off by a few powers of ten.", "at_100_C": {"easiest direction": {"r²SCAN": -9.1, "PBEsol": -7.6, "RPBE": -7.8, "spread": 1.5}, "perfect crystal": {"r²SCAN": -40.9, "PBEsol": -41.4, "RPBE": -39.4, "spread": 2.0}}, "at_400_C": {"easiest direction": {"r²SCAN": 0.9, "PBEsol": 1.8, "RPBE": 1.7, "spread": 0.9}, "perfect crystal": {"r²SCAN": -16.7, "PBEsol": -17.0, "RPBE": -15.8, "spread": 1.2}}}}, "structures": {"of": "Cl as an interstitial, or on a site beside an interstitial W atom, at the boundary, relaxed in r²SCAN", "cell_A": [[8.9633, 0.0, 0.0], [0.0, 9.507, 0.0], [0.0, 0.0, 26.0919]], "boundary_at_z_A": 13.05, "symbols": "W W W W W W W W W W W W W W W W W W W W W W W W W W W W W W W W W W W W W W W W W W W W W W W W W W W W W W W W W W W W W W W W W W W W W W W W W W W W W W W W W W W W W W W W W W W W W W W W W W W W W W W W W W W W W W W W W W W W W W W W W W W W W W W W W W W W W W W W Cl", "lowest_form_A": [[-1.12, 2.42, 0.05], [1.12, 4.51, 0.35], [1.12, 1.89, 1.45], [1.12, 1.8, 24.79], [3.36, 2.42, 0.05], [5.6, 4.51, 0.35], [5.6, 1.89, 1.45], [5.6, 1.8, 24.79], [1.12, 7.17, 0.05], [3.36, 9.26, 0.35], [3.36, 6.64, 1.45], [3.36, 6.55, 24.79], [5.6, 7.17, 0.05], [7.84, 9.26, 0.35], [7.84, 6.64, 1.45], [7.84, 6.55, 24.79], [-1.12, 4.04, 2.11], [3.36, 1.34, 2.85], [1.12, 3.47, 3.59], [1.12, 0.81, 4.35], [-1.12, 2.94, 5.07], [3.36, 0.3, 5.83], [1.12, 2.41, 6.58], [-1.12, 4.51, 7.32], [3.36, 1.88, 8.05], [1.12, 4.0, 8.8], [1.12, 1.34, 9.58], [-1.12, 3.48, 10.32], [3.4, 0.8, 10.93], [1.13, 2.97, 11.73], [3.44, 2.38, 13.12], [1.14, 2.91, 14.52], [3.42, 0.77, 15.29], [-1.12, 3.43, 15.94], [1.12, 1.29, 16.67], [1.13, 3.95, 17.44], [3.36, 1.83, 18.18], [-1.12, 4.46, 18.92], [1.12, 2.35, 19.66], [3.36, 0.24, 20.42], [-1.12, 2.87, 21.15], [1.12, 0.74, 21.88], [1.12, 3.4, 22.65], [3.36, 1.27, 23.41], [-1.12, 3.98, 24.08], [3.36, 4.04, 2.11], [7.84, 1.34, 2.86], [5.6, 3.47, 3.59], [5.6, 0.81, 4.35], [3.36, 2.93, 5.08], [7.84, 0.29, 5.83], [5.6, 2.41, 6.57], [3.35, 4.51, 7.32], [7.85, 1.88, 8.05], [5.6, 4.0, 8.79], [5.59, 1.35, 9.55], [3.36, 3.48, 10.32], [7.79, 0.8, 10.98], [5.59, 2.98, 11.72], [7.83, 2.44, 13.11], [6.0, 0.22, 13.17], [5.6, 2.92, 14.52], [7.8, 0.77, 15.25], [3.37, 3.43, 15.95], [5.6, 1.3, 16.7], [5.6, 3.95, 17.45], [7.85, 1.83, 18.19], [3.36, 4.46, 18.92], [5.61, 2.35, 19.67], [7.84, 0.24, 20.42], [3.36, 2.87, 21.15], [5.6, 0.74, 21.88], [5.6, 3.41, 22.65], [7.84, 1.27, 23.41], [3.36, 3.98, 24.08], [1.12, 8.79, 2.11], [5.6, 6.1, 2.85], [3.36, 8.23, 3.59], [3.36, 5.56, 4.35], [1.12, 7.69, 5.08], [5.6, 5.05, 5.82], [3.36, 7.16, 6.57], [1.12, 9.27, 7.32], [5.6, 6.63, 8.05], [3.36, 8.74, 8.79], [3.36, 6.08, 9.54], [1.1, 8.2, 10.31], [5.6, 5.52, 10.99], [3.41, 7.59, 11.68], [5.62, 7.08, 13.09], [3.37, 5.0, 13.42], [3.42, 7.6, 14.53], [5.6, 5.49, 15.21], [1.12, 8.17, 15.93], [3.37, 6.04, 16.68], [3.36, 8.69, 17.45], [5.6, 6.58, 18.17], [1.12, 9.22, 18.91], [3.36, 7.1, 19.67], [5.6, 4.99, 20.41], [1.12, 7.62, 21.14], [3.36, 5.5, 21.88], [3.36, 8.16, 22.65], [5.6, 6.02, 23.41], [1.12, 8.73, 24.08], [5.6, 8.79, 2.11], [10.08, 6.1, 2.85], [7.84, 8.23, 3.59], [7.84, 5.57, 4.35], [5.6, 7.69, 5.08], [10.08, 5.05, 5.82], [7.84, 7.16, 6.57], [5.6, 9.27, 7.31], [10.08, 6.64, 8.06], [7.83, 8.75, 8.79], [7.84, 6.07, 9.54], [5.61, 8.22, 10.3], [10.09, 5.52, 11.02], [7.82, 7.63, 11.7], [10.07, 7.09, 13.09], [7.87, 5.09, 13.46], [7.82, 7.62, 14.53], [10.1, 5.48, 15.18], [5.61, 8.18, 15.93], [7.85, 6.04, 16.69], [7.84, 8.69, 17.45], [10.09, 6.58, 18.16], [5.6, 9.21, 18.92], [7.85, 7.1, 19.67], [10.09, 4.99, 20.41], [5.6, 7.62, 21.15], [7.84, 5.5, 21.88], [7.84, 8.16, 22.65], [10.09, 6.02, 23.41], [5.6, 8.73, 24.08], [0.29, 0.19, 13.11], [2.62, 0.01, 13.11]], "top_of_the_easiest_route_A": [[-1.12, 2.42, 0.05], [1.12, 4.51, 0.35], [1.12, 1.89, 1.45], [1.12, 1.8, 24.79], [3.36, 2.42, 0.05], [5.6, 4.51, 0.35], [5.6, 1.89, 1.45], [5.6, 1.8, 24.79], [1.12, 7.17, 0.05], [3.36, 9.26, 0.35], [3.36, 6.64, 1.45], [3.36, 6.55, 24.79], [5.6, 7.17, 0.05], [7.84, 9.26, 0.35], [7.84, 6.64, 1.45], [7.84, 6.55, 24.79], [-1.12, 4.04, 2.11], [3.36, 1.34, 2.85], [1.12, 3.47, 3.59], [1.12, 0.81, 4.35], [-1.12, 2.94, 5.07], [3.36, 0.3, 5.82], [1.12, 2.41, 6.56], [-1.12, 4.51, 7.32], [3.36, 1.89, 8.05], [1.12, 4.01, 8.79], [1.12, 1.39, 9.47], [-1.12, 3.49, 10.33], [1.12, 3.02, 11.74], [3.39, 2.37, 13.12], [1.12, 0.29, 13.94], [1.12, 2.92, 14.54], [3.38, 0.75, 15.23], [-1.12, 3.44, 15.95], [1.12, 1.32, 16.76], [1.12, 3.95, 17.46], [3.37, 1.83, 18.18], [-1.12, 4.46, 18.92], [1.12, 2.36, 19.69], [3.36, 0.24, 20.42], [-1.12, 2.87, 21.15], [1.12, 0.74, 21.89], [1.12, 3.41, 22.66], [3.36, 1.27, 23.41], [-1.12, 3.98, 24.08], [3.36, 4.04, 2.11], [7.84, 1.34, 2.85], [5.6, 3.47, 3.59], [5.6, 0.82, 4.35], [3.36, 2.94, 5.07], [7.84, 0.3, 5.82], [5.6, 2.41, 6.57], [3.36, 4.51, 7.32], [7.84, 1.89, 8.05], [5.6, 4.01, 8.8], [5.6, 1.35, 9.56], [3.36, 3.49, 10.33], [7.77, 0.77, 10.99], [5.6, 2.95, 11.73], [7.81, 2.37, 13.12], [5.6, 0.24, 13.39], [5.6, 2.89, 14.52], [7.82, 0.75, 15.23], [3.36, 3.44, 15.95], [5.6, 1.3, 16.7], [5.6, 3.95, 17.44], [7.84, 1.83, 18.18], [3.36, 4.46, 18.92], [5.6, 2.35, 19.68], [7.84, 0.24, 20.42], [3.36, 2.87, 21.15], [5.6, 0.75, 21.89], [5.6, 3.41, 22.66], [7.84, 1.27, 23.41], [3.36, 3.98, 24.08], [1.12, 8.79, 2.11], [5.6, 6.1, 2.85], [3.36, 8.23, 3.59], [3.36, 5.56, 4.35], [1.12, 7.69, 5.06], [5.6, 5.05, 5.82], [3.36, 7.16, 6.56], [1.12, 9.26, 7.31], [5.6, 6.63, 8.05], [3.38, 8.75, 8.78], [3.37, 6.08, 9.55], [1.12, 8.09, 10.21], [5.6, 5.53, 11.0], [3.41, 7.63, 11.72], [5.6, 7.08, 13.11], [3.35, 5.0, 13.47], [3.37, 7.64, 14.51], [5.6, 5.48, 15.2], [1.12, 8.16, 16.0], [3.36, 6.05, 16.68], [3.37, 8.7, 17.46], [5.6, 6.58, 18.17], [1.12, 9.22, 18.93], [3.36, 7.1, 19.68], [5.6, 4.99, 20.42], [1.12, 7.62, 21.16], [3.36, 5.5, 21.89], [3.36, 8.16, 22.66], [5.6, 6.02, 23.41], [1.12, 8.73, 24.08], [5.6, 8.8, 2.11], [10.08, 6.09, 2.85], [7.84, 8.23, 3.59], [7.84, 5.56, 4.35], [5.6, 7.69, 5.07], [10.08, 5.05, 5.81], [7.84, 7.16, 6.56], [5.6, 9.27, 7.31], [10.08, 6.6, 8.01], [7.83, 8.75, 8.78], [7.84, 6.08, 9.54], [5.6, 8.22, 10.31], [10.08, 5.52, 11.03], [7.79, 7.62, 11.72], [10.08, 7.13, 13.12], [7.86, 4.99, 13.48], [7.83, 7.63, 14.51], [10.08, 5.5, 15.17], [5.6, 8.18, 15.94], [7.84, 6.05, 16.68], [7.84, 8.7, 17.46], [10.08, 6.57, 18.18], [5.6, 9.21, 18.93], [7.84, 7.1, 19.68], [10.08, 4.99, 20.42], [5.6, 7.62, 21.15], [7.84, 5.5, 21.89], [7.84, 8.16, 22.65], [10.08, 6.02, 23.41], [5.6, 8.73, 24.08], [3.44, 0.77, 10.99], [1.12, 0.33, 11.67]]}, "run_times": ["search for forms and paths on the learned potential PET-MAD, 37 runs (127 to 137 atoms): 2 to 1,996 s each on 8 vCPUs (AMD EPYC, Intel Xeon).", "search for forms and paths on the learned potential PET-MAD, 2 runs (135 to 137 atoms): 3,507 to 6,772 s each on 16 vCPUs (AMD EPYC, Intel Xeon).", "force constants on the learned potential PET-MAD, from which DFT's optimiser starts, 31 runs (135 to 137 atoms): 27 to 146 s each on 8 vCPUs (AMD EPYC, Intel Xeon).", "r²SCAN relaxations of forms, paths and saddles in the DFT code, 42 runs (135 to 137 atoms): 15 to 343 s each on one H100.", "r²SCAN single point, with a search for lower electronic states, in the DFT code, 19 runs (127 to 137 atoms): 34 to 53 s each on one H100.", "PBEsol stresses of the perfect crystal, for its lattice, in the DFT code (1 atoms): 4 s on 16 vCPUs (AMD EPYC).", "PBEsol single point, with a search for lower electronic states, in the DFT code, 11 runs (128 to 137 atoms): 17 to 27 s each on one H100.", "RPBE stresses of the perfect crystal, for its lattice, in the DFT code (1 atoms): 5 s on 16 vCPUs (AMD EPYC).", "RPBE single point, with a search for lower electronic states, in the DFT code, 11 runs (129 to 137 atoms): 19 to 42 s each on one H100.", "r²SCAN single point, with a search for lower electronic states, in the DFT code, 4 runs (128 to 136 atoms): 262 to 582 s each on 16 vCPUs (AMD EPYC).", "PBEsol single point, with a search for lower electronic states, in the DFT code, 2 runs (128 to 136 atoms): 101 to 414 s each on 16 vCPUs (AMD EPYC).", "RPBE single point, with a search for lower electronic states, in the DFT code, 2 runs (128 to 136 atoms): 89 to 310 s each on 16 vCPUs (AMD EPYC).", "r²SCAN relaxations of forms, paths and saddles in the DFT code, 6 runs (127 to 129 atoms): 148 to 515 s each on 8 vCPUs (AMD EPYC).", "r²SCAN single point, with a search for lower electronic states, in the DFT code, 3 runs (127 to 128 atoms): 29 to 37 s each on one H200.", "RPBE single point, with a search for lower electronic states, in the DFT code, 4 runs (127 to 129 atoms): 17 to 20 s each on one H200.", "PBEsol single point, with a search for lower electronic states, in the DFT code, 4 runs (127 to 129 atoms): 14 to 19 s each on one H200."]}